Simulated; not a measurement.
{"formula": "InCl", "space_group": "P2_13", "property": "the gap in a hybrid whose share of exact exchange follows the crystal's screening", "method": {"name": "a dielectric-dependent hybrid, starting from the crystal as relaxed in r²SCAN", "program": "dft", "run_in": "DD-r²SCANH with r²SCAN's spin–orbit coupling", "in_general": "DD-r²SCANH is r²SCAN with a share 1/ε∞ of exact exchange at every range. Elements beyond Ni bring spin–orbit coupling, except beside some lanthanides. Zero-point motion, narrowing wide gaps by up to 1 eV, is omitted. Allowing for both, over 39 solids (Riemelmoser et al., 2026, Nat. Commun. 17, 8323) its mean error was 0.1 eV for gaps under 4.5 eV and 0.4 above. HSE06 rivals it only below 2 eV. The DFT code gives the permittivity and the levels, and our own scripts find the band edges among them.", "caveats": ["This hybrid has no fitted number, but its authors chose r²SCAN as its base by agreement with measured band gaps, and this crystal may have been among those compared."]}, "notes": ["The DFT code calculated the crystal as relaxed in r²SCAN, with no atom moved, in the dielectric-dependent hybrid DD-r²SCANH, which here is r²SCAN with 17.1% exact exchange at every range.", "That share is the inverse of the electronic permittivity, which by perturbation theory in r²SCAN is 5.85."], "caution": "Some of these results are doubtful; see the notes after them.", "values": {"band_gap_by_DD-r²SCANH_in_eV": 3.22, "excess_of_the_least_direct_gap_over_the_band_gap_by_DD-r²SCANH_in_eV": null, "electronic_permittivity_by_r²SCAN": 5.85}, "structure": {"cell": {"a": 12.358}, "sites": [["In", "4a", 0.0334, 0.0334, 0.0334], ["In", "4a", 0.4661, 0.4661, 0.4661], ["In", "12b", 0.0291, 0.7504, 0.7838], ["In", "12b", 0.0228, 0.7605, 0.2825], ["Cl", "4a", 0.2076, 0.2076, 0.2076], ["Cl", "4a", 0.8034, 0.8034, 0.8034], ["Cl", "12b", -0.0107, 0.305, 0.9416], ["Cl", "12b", 0.0179, 0.3071, 0.4394]], "relaxed_in": "r²SCAN", "starting_structure": "a measured one from the Crystallography Open Database"}, "notes_on_the_results": {"notes": ["Band gap in DD-r²SCANH, with r²SCAN's change from spin–orbit coupling: 3.22 eV. Without the coupling the band gap is 3.25 eV, direct, at a point near k = (0.28, 0.03, 0). Here k is in the reciprocal axes of the conventional cell.", "The hybrid's own run with the coupling didn't finish, so the change that the coupling makes is r²SCAN's. Where that change is large, the gap may be up to 0.2 eV too wide. Whether it is direct with the coupling isn't known."], "on_the_method": {"caveats": ["The hybrid's own run with the coupling didn't finish, so the change that the coupling makes is r²SCAN's. Where that change is large, the gap may be up to 0.2 eV too wide."]}}, "run_times": {"this_calculation": ["r²SCAN DFPT permittivity and Born charges with their ground state (64 atoms, 3×3×3 k-mesh, further k-points of its own for the field's response): 1.8 min on 16 vCPUs (AMD EPYC).", "r²SCAN-based global hybrid single point with band energies (64 atoms, 4 k-points, bands at 3 k-points): 20 min on 32 vCPUs (AMD EPYC).", "r²SCAN+SOC single point with band energies (64 atoms, 4 k-points, with a search for the band edges over many further k-points): 90 s on 16 vCPUs (AMD EPYC).", "The DFT code, check of an input that wasn't run, unfinished: 11 s on 32 vCPUs (AMD EPYC).", "Together these used 12 vCPU-hours."]}}